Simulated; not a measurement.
{"formula": "LiAuS", "space_group": "Fddd", "property": "Mössbauer parameters", "of": {"nucleus": "197Au"}, "method": {"name": "r²SCAN", "program": "dft", "known_error": "Those of linear gold(I) were 11 to 38% too small, and those of square-planar gold(III) up to 1.9 mm/s off, most of all where the measured one is near zero."}, "notes": ["Spin–orbit coupling is left out, which can move the gradients at and beside Au. In our tests it moved some heavy elements' by next to nothing, and Bi's in Bi₂Se₃ by over half.", "The remaining notes are on the crystal's structure and ground state.", "The gap in r²SCAN is typically 20 to 30% too narrow, by our tests.", "With spin–orbit coupling a gap in r²SCAN is usually too narrow, so it needn't be nearer the real one than the gap without."], "caution": "The crystal's structure or ground state is in some doubt; see the notes after the results.", "structure": {"origin_choice": 2, "cell": {"a": 9.052, "b": 8.986, "c": 11.246}, "sites": [["Li", "16g", 0.125, 0.125, 0.4767], ["Au", "16c", 0, 0, 0], ["S", "16f", 0.125, 0.4123, 0.125]], "relaxed_in": "r²SCAN", "starting_structure": "a measured one from the Crystallography Open Database"}, "values": {"sites": {"Au": {"isomer_shift_mm_per_s": null, "quadrupole_splitting_mm_per_s": -5.2, "Vzz_1e21_V_per_m2": -48.5, "asymmetry": 0.26, "Vzz_axis": "towards a neighbouring S"}}}, "ground_state": {"method": "r²SCAN", "program": "dft", "energy_above_hull_meV_per_atom": 0, "magnetic_order": "none"}, "notes_on_the_results": {"notes": ["The parameters are for atoms at rest. Velocities are for the γ ray of 77.3 keV. The splitting has the sign of eQVzz, for the ground level's tabulated quadrupole moment Q of +547 mb (Stone, IAEA, INDC(NDS)-0833, 2021).", "At Au the isomer shift comes out as +2.11 mm/s.", "By Löwdin's projections in the DFT code, Au's d orbitals hold 9.70 electrons, and dxy + dx²−y² − (dxz + dyz)/2 − dz² is +0.23, with z along the axis of Vzz. These counts move charge from anions to cations, so they compare only between sites with like neighbours, and to about 0.03 electron. A positive imbalance makes Vzz more positive, but uneven p orbitals, which aren't counted, often outweigh it.", "The isomer shift is against a source in Pt, from the density at the nucleus by a straight line that is fitted to the measured shifts of 12 sites. It misses those by nearly a fifth of their range, so the shift isn't given as a value.", "The remaining notes are on the crystal's structure and ground state.", "Learned potentials relaxed some other structures of this formula and put them higher, and DFT didn't calculate them, so one may still be lower."]}, "run_times": {"this_property": ["r²SCAN single point with electric field gradients (12 atoms, 6×6×6 k-mesh): 21 s on 4 vCPUs (Intel Xeon).", "r²SCAN single point (12 atoms, 6×6×6 k-mesh): 21 s on 4 vCPUs (AMD EPYC).", "Together these used 2.8 vCPU-minutes."]}}